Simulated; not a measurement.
{"formula": "AgSnSbS4", "space_group": "Imma", "property": "effective masses", "method": {"name": "r²SCAN without spin–orbit coupling or phonons, as the bare bands' conductivity masses, averaged over each edge's carriers at 300 K", "program": "The DFT code and BoltzTraP2 26.3.1", "known_error": "Our tests don't cover masses that fail their checks, or that are from a gap under 0.1 eV."}, "notes": ["Carrier masses, by BoltzTraP2 on the DFT code's bands in r²SCAN without spin–orbit coupling, whose gap is 0.06 eV. They are averaged over the carriers in all of a band edge's valleys at 300 K, with one relaxation time. Below, k is in the reciprocal axes of the conventional cell. The figures in these notes are only a guide, and aren't given as values.", "The remaining notes are on the crystal's structure and ground state.", "r²SCAN puts Cu's and Ag's filled d levels too high, so such a compound's gap is typically 0.6 to 1.1 eV too narrow, and can close."], "caution": "Some of these results are doubtful; see the notes after them.", "structure": {"cell": {"a": 7.741, "b": 7.839, "c": 11.047}, "sites": [["Ag", "4e", 0, 0.25, 0.6237], ["Sn", "4c", 0.25, 0.25, 0.25], ["Sb", "4a", 0, 0, 0], ["S", "8h", 0, 0.0237, 0.2504], ["S", "8i", 0.2458, 0.25, 0.0198]], "relaxed_in": "r²SCAN", "starting_structure": "a calculated one from the Alexandria database"}, "values": {"electron_mass_mₑ": null, "hole_mass_mₑ": null}, "ground_state": {"method": "r²SCAN", "program": "dft", "energy_above_hull_meV_per_atom": 45, "magnetic_order": "none"}, "notes_on_the_results": {"notes": ["Electrons, whose edge lies at Γ: 0.28 mₑ along b, 0.38 along a and 0.47 along c, with a harmonic mean of 0.36. Their density-of-states mass, with all bands and valleys, is 0.38 mₑ. At the edge's own wavevector, the next band lies 0.13 eV higher. Among the states within 0.1 eV of the edge, that vertical distance falls to about 0.08 eV.", "Holes, whose edge lies at the zone-boundary point k = (0, 0, 1): 0.80 mₑ along c, 1.54 along b and 3.66 along a, with a harmonic mean of 1.38. Their density-of-states mass, with all bands and valleys, is 3.75 mₑ. At the edge's own wavevector, the next band lies 0.10 eV lower. Among the states within 0.1 eV of the edge, that vertical distance falls to about 0.09 eV.", "With a gap under 0.1 eV the masses are unsure, since a slight error in the levels could close it, or change a light mass greatly."]}, "run_times": {"this_property": ["r²SCAN single point with band energies, 6 runs (14 atoms, 5×5×5 k-mesh): from 12 s (bands at 38 k-points) to 22 s (bands at 252 k-points) on 16 vCPUs (AMD EPYC), summing to 1.7 min.", "r²SCAN single point with band energies (14 atoms, 5×5×5 k-mesh, bands at 1 k-point): 18 s on 4 vCPUs (AMD EPYC).", "BoltzTraP2, band interpolation and Boltzmann transport (14 atoms, 4 bands, 578 irreducible k-points): 23 s on 4 vCPUs (AMD EPYC).", "Together these used 30 vCPU-minutes."]}}